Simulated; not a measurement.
{"formula": "CuCrF5", "space_group": "C2/m", "property": "orbital make-up of the electronic states", "method": {"name": "r²SCAN+U (U = 3 eV on Cu and 1 eV on Cr), with Löwdin's projections of the states", "program": "our DFT code", "known_error": "In our tests on eleven compounds of Cr to Ni, VASP's U, which acts on other orbitals than our DFT code's, gave the d states 1 to 9 points more of the valence edge, in one made the lowest empty state another band's, and moved the d states' centre up by up to 0.4 eV and the anion's p down by up to 0.6 in the five where those were compared, while another choice of orbitals often changes a share by 10 to 60% of itself."}, "notes": ["Our DFT code projects the states on free atoms' orbitals, made orthogonal by Löwdin's method, and our own script averages over energy, so counts and shares are approximate.", "A shell's centre is the mean energy of the middle 80% of its filled states, over all its element's atoms, and its marks are the means around their 10% and 90% points. Its count includes its share of the bonds, so a formally empty shell has one too.", "What a shell has below the lowest energy that is counted, as in the 2s bands of N, O and F, is left out, so its count can be short.", "Energies are from the valence-band top, and states are counted down to −12 eV. A shell may have gaps between its marks, so its centre is a mean and needn't be a level. Weight in a distant band can pull a mark far out, and the centre too.", "The U lowers the filled states of the shell that it acts on and raises the empty ones, so these figures depend on its size.", "The shares of the highest filled and the lowest empty state are means over any states that are degenerate with them. Those within 0.3 eV can differ, since a flatter band nearby can outweigh that state.", "The rest of the states lies in shells that aren't named, such as most elements' outer s, or in no orbital, as between the atoms. Most metals' empty p shells aren't projected on, so their neighbours' counts and shares take in part of that weight.", "The remaining notes are on the crystal's structure and ground state.", "In our tests on five chlorides and bromides, the gap in r²SCAN with a U was up to 1.5 eV too narrow. We have tested no fluoride, whose gap may be several eV too narrow.", "r²SCAN+U can choose the wrong magnetic order, or give one to a crystal that really has none.", "With a U, an order of the d orbitals can distort a crystal far more than it really does."], "caution": "The crystal's structure or ground state is in some doubt; see the notes after the results.", "values": {"filled_shells": {"Cu 3d": {"electrons_per_atom": 9.1, "centre_eV": -3.54, "lower_mark_eV": -5.9, "upper_mark_eV": -1.8}, "Cr 3d": {"electrons_per_atom": 3.8, "centre_eV": -2.09, "lower_mark_eV": -5.6, "upper_mark_eV": -0.1}, "F 2p": {"electrons_per_atom": 5.7, "centre_eV": -3.7, "lower_mark_eV": -5.8, "upper_mark_eV": -1.9}}, "shares_within_0.3_eV_of_the_valence_band_top_percent": {"Cr 3d": 65, "F 2p": 31, "Cu 3d": 1, "the rest": 4}, "shares_within_0.3_eV_of_the_conduction_band_bottom_percent": {"Cu 3d": 75, "F 2p": 15, "Cr 3d": 6, "the rest": 4}, "shares_of_the_highest_filled_state_percent": {"Cr 3d": 63, "F 2p": 33, "Cu 3d": 1, "the rest": 3}, "shares_of_the_lowest_empty_state_percent": {"Cu 3d": 73, "F 2p": 11, "Cr 3d": 11, "the rest": 5}}, "structure": {"cell": {"a": 6.939, "b": 7.532, "c": 3.785, "beta": 114.61}, "sites": [["Cu", "2a", 0, 0, 0], ["Cr", "2b", 0, 0.5, 0], ["F", "2d", 0, 0.5, 0.5], ["F", "4g", 0, 0.248, 0], ["F", "4i", 0.1973, 0, 0.7626]], "relaxed_in": "r²SCAN+U (U = 3 eV on Cu and 1 eV on Cr)", "starting_structure": "a calculated one from the Alexandria database"}, "ground_state": {"method": "r²SCAN+U", "program": "our DFT code", "energy_above_hull_meV_per_atom": 39, "magnetic_order": "antiferromagnetic"}, "notes_on_the_results": {"notes": ["The remaining notes are on the crystal's structure and ground state.", "The crystal's relaxation began in space group Immm with 7 atoms in the primitive cell, and didn't keep that symmetry.", "The electrons with a U may settle in several states, and this is the lowest that a search found in this cell."]}, "run_times": {"this_property": ["Our DFT code, r²SCAN+U single point with density of states (14 atoms, 100 k-points, 1,089-point k-mesh for the density of states, spin-polarised): 48 s on 16 vCPUs (Intel Xeon)."]}}